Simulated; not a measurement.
{"formula": "Ba2GaSe4", "space_group": "P2_1/c", "property": "relaxed structure and ground state", "method": {"name": "MS2", "program": "VASP 6.6.1", "in_general": "The crystal is relaxed with density functional theory in VASP, a plane-wave PAW code, using MS2, a meta-GGA functional, with spin. DFT starts from a learned potential's guess (PET-MAD or PET-OMat) where that lies near the starting structure, and from the starting structure too where the guess goes far. A few collinear magnetic orders are tried wherever a moment survives, and the relaxation keeps the starting symmetry unless such an order lowers it. All this is at 0 K, for perfectly ordered crystals, without zero-point energy, spin–orbit coupling, a Hubbard U or long-range dispersion forces. VASP gives the energies, forces and stresses, and our own optimiser moves the atoms and the cell, with the stress corrected for the finite cutoff. In our tests, runs on one structure settled in states up to 0.17 eV per atom apart, and volumes were up to 8% too small."}, "structure": {"cell": {"a": 13.272, "b": 6.464, "c": 20.789, "beta": 104.15}, "sites": [["Ba", "4e", 0.0276, 0.2339, 0.1879], ["Ba", "4e", 0.1195, 0.2392, 0.4624], ["Ba", "4e", 0.3546, 0.7449, 0.4516], ["Ba", "4e", 0.3928, 0.2355, 0.2837], ["Ga", "4e", 0.1963, 0.6831, 0.5995], ["Ga", "4e", 0.3851, 0.1766, 0.5983], ["Se", "4e", 0.0785, 0.7294, 0.1636], ["Se", "4e", 0.1114, 0.7366, 0.4828], ["Se", "4e", 0.1865, 0.0513, 0.3258], ["Se", "4e", 0.1879, 0.0783, 0.8249], ["Se", "4e", 0.2291, 0.1867, 0.126], ["Se", "4e", 0.3723, 0.6937, 0.1159], ["Se", "4e", 0.3836, 0.2464, 0.4859], ["Se", "4e", 0.4583, 0.7372, 0.322]], "relaxed_in": "MS2", "starting_structure": "a calculated one from the Materials Project", "before_relaxation": {"space_group": "P2_1/c", "cell": {"a": 13.436, "b": 6.541, "c": 21.035, "beta": 104.29}, "sites": [["Ba", "4e", 0.0275, 0.2315, 0.1876], ["Ba", "4e", 0.1184, 0.2372, 0.462], ["Ba", "4e", 0.3542, 0.7432, 0.4515], ["Ba", "4e", 0.3932, 0.235, 0.2838], ["Ga", "4e", 0.1965, 0.6831, 0.5998], ["Ga", "4e", 0.3849, 0.1769, 0.5982], ["Se", "4e", 0.0793, 0.7272, 0.1644], ["Se", "4e", 0.1108, 0.735, 0.4827], ["Se", "4e", 0.1867, 0.0503, 0.3258], ["Se", "4e", 0.1879, 0.0802, 0.8251], ["Se", "4e", 0.2286, 0.1868, 0.1258], ["Se", "4e", 0.3726, 0.693, 0.1157], ["Se", "4e", 0.3837, 0.2453, 0.4857], ["Se", "4e", 0.4579, 0.7362, 0.3218]]}}, "values": {"volume_Å3_per_atom": 30.88, "density_g_per_cm3": 5.07, "formation_energy_eV_per_atom": -1.557, "band_gap_eV": 1.47, "least_direct_gap_eV": 1.47, "magnetic_order": "none"}, "notes_on_the_results": {"notes": ["Relaxed Ba₂GaSe₄: space group P2_1/c, 56 atoms in the primitive cell, 30.88 Å³ per atom, 5.07 g/cm³", "Neighbours: Ba1 has 9 Se at 3.25 to 3.69 Å. Ba2 has 8 Se at 3.22 to 3.52 Å. Ba3 has 8 Se at 3.30 to 3.65 Å [BaSe₈ triangular dodecahedron]. Ba4 has 8 Se (7 at 3.27 to 3.48 and 1 at 4.24 Å) and 1 Ga at 3.87 Å [1 more Se at 4.53 Å]. Ga1 and Ga2 have 4 Se at 2.36 to 2.47 Å [GaSe₄ tetrahedron, angles 100 to 126°]. Se1 and Se8 have 1 Ga at 2.36 to 2.39 Å and 4 Ba at 3.22 to 3.69 Å. Se2 has 1 Ga at 2.44 Å and 5 Ba at 3.25 to 3.58 Å. Se3 and Se4 have 1 Se at 2.39 Å and 5 Ba at 3.27 to 3.65 Å. Se5 has 2 Ga at 2.45 and 2.47 Å (114° apart) and 3 Ba (1 at 3.25, 1 at 3.39 and 1 at 3.48 Å). Se6 has 2 Ga at 2.41 and 2.43 Å (114° apart) and 2 Ba at 3.31 and 3.39 Å. Se7 has 1 Ga at 2.37 Å and 5 Ba (4 at 3.30 to 3.42 and 1 at 4.24 Å).", "Formation energy: −1.557 eV per atom, from bcc Ba (space group Im-3m), α-Ga (space group Cmce) and trigonal Se (space group P3_121).", "Magnetism: no moments survive from a start with parallel spins.", "Band gap (MS2): 1.47 eV, direct, at the zone-boundary point k = (0, 0.5, 0). Here k is in the reciprocal axes of the conventional cell."]}, "run_times": {"this_calculation": ["The learned potential PET-MAD, first guess at the structure, which DFT may not use (56 atoms): 14 s on 4 vCPUs (AMD EPYC).", "VASP, MS2 single point (56 atoms, 4 k-points, spin-polarised, light settings): 30 min on 16 vCPUs (AMD EPYC).", "VASP, MS2 single point (56 atoms, 18 k-points): 2.3 h on 32 vCPUs (AMD EPYC).", "The learned potential PET-OMat, finite-difference Hessian to precondition DFT's relaxation (56 atoms): 16 s on 4 vCPUs (Intel Xeon).", "VASP, MS2 relaxation (56 atoms, 4 k-points, 5 steps): 46 min on 32 vCPUs (AMD EPYC).", "VASP, MS2 single point with band energies (56 atoms, 8 k-points, bands at 56 k-points): 88 min on 32 vCPUs (Intel Xeon).", "Together these used 152 vCPU-hours."]}}